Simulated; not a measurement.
{"material": "amorphous Si₆₃Al₃₇ oxynitride with 54% N", "family": "silicate glasses and oxynitrides", "design": {"base": "Si", "second": "Al", "second_percent": 37, "third": null, "third_percent": 0, "fourth": null, "fourth_percent": 0, "nitrogen": 54}, "nominal_atomic_percent": {"Al": 15.23, "N": 31.77, "O": 27.06, "Si": 25.94}, "method": "One cell of this glass, which learned potentials quenched from the melt and DFT then relaxed. One cell's values scatter about the glass's. Springs kept the hot anions from pairing. So fast a quench leaves more disorder than a real glass has, and the composition may really crystallise or unmix. VASP then calculated the cells in r²SCAN+rVV10 at one k-point, without spin. A cell counts as relaxed if no force is over 0.15 eV/Å. A learned potential proposes how the ions follow a strain or a field, and directions in which it slides are pinned. That can leave one cell's modulus a fifth too high. The moduli are Voigt's averages, an upper bound. Neighbours are counted within 1.32 times the cation's usual distance to its three nearest anions, and their means are over the cations. The mean bond length averages each kind of bond's median. The formation energy is from the elements' crystals and molecules, whose runs had their own cutoff and k-meshes, with no correction. The electrons' responses are plain r²SCAN's. The spectrum is of independent electrons on a finer mesh, with the empty bands raised by HSE06's shift. Tauc's line is fitted where α is 30,000 to 200,000 per cm, and no gap is given where it ends well below the cells' lowest transitions. The index is at 633 nm, from ε∞ in a finite field, with that spectrum's dispersion.", "check_against_measurements": {"summary": "Against measurements on dense films and bulk glasses of oxides and oxynitrides, this method's mean error, and its root-mean-square error in a change, were: density 1% low and 5% (45 cases); Young's modulus 18% low and 21% (29 cases); index 1% high and 3% (34 cases); dielectric constant κ 3% low and 37% (76 cases); Tauc gap 13% low and 23% (31 cases, and 1 with no value). Over amorphous materials of all sorts, they were 1% high and 2% for 50 bond lengths, and 1% high and 13% for 53 coordination numbers. No formation energy or thermal conductivity was compared.", "properties": {"density": {"bar": "met", "least_change_taken_as_resolved": "12%"}, "Young's modulus": {"bar": "missed, with an error in a change of 21% (23% among films), against a bar of 11% and 64% for predicting no change", "least_change_taken_as_resolved": "26%"}, "refractive index": {"bar": "missed, with an error in a change of 4.1% among films, against a bar of 3.5% and 19% for predicting no change", "least_change_taken_as_resolved": "7%"}, "dielectric constant κ": {"bar": "missed, with an error in a change of 37% (45% among films), against a bar of 15% and 90% for predicting no change", "least_change_taken_as_resolved": "45%"}, "Tauc gap": {"bar": "missed, with an error in a change of 23%, against a bar of 9% and 39% for predicting no change", "least_change_taken_as_resolved": "26%"}, "mean bond length": {"bar": "missed, with an error in a change of 2.7% among films, against a bar of 2% and 22% for predicting no change", "least_change_taken_as_resolved": "4%"}, "mean coordination number": {"bar": "missed, with an error in a change of 13% (15% among films), against a bar of 10% and 69% for predicting no change", "least_change_taken_as_resolved": "17%"}}}, "atoms_in_the_cell": {"Al": 15, "N": 31, "O": 28, "Si": 26}, "density_g_per_cm3": 2.891, "youngs_modulus_gpa": 158.037, "mean_coordination": 4.146, "mean_bond_length_angstrom": 1.757, "formation_energy_ev_per_atom": -1.965, "static_dielectric_constant": 8.29, "refractive_index": 1.827, "tauc_gap_ev": 5.011, "bulk_modulus_gpa": 113.94, "shear_modulus_gpa": 62.277, "electronic_dielectric_constant": 3.263, "hse06_gap_between_levels_at_gamma_ev": 3.722, "failures": [], "structure_from_the_learned_potential": {"cubic_cell_side_angstrom": 10.519, "positions_angstrom": {"Al": [[5.982, 4.614, 5.58], [7.844, 4.58, 1.561], [1.529, 5.308, 3.243], [3.251, 7.748, 9.82], [8.306, 3.819, 7.153], [7.178, 9.811, 2.965], [10.446, 9.037, 6.959], [4.699, 9.216, 4.86], [8.15, 7.535, 0.769], [0.9, 7.182, 0.813], [1.556, 2.601, 5.07], [1.72, 4.888, 0.163], [5.685, 7.655, 7.76], [6.319, 1.531, 7.373], [0.549, 3.06, 7.877]], "N": [[3.004, 3.745, 0.797], [7.508, 0.628, 8.554], [3.81, 3.258, 8.618], [9.522, 6.636, 10.42], [4.788, 5.18, 6.911], [0.784, 0.876, 4.664], [8.333, 4.512, 5.363], [7.108, 3.402, 2.726], [2.813, 9.514, 8.793], [1.764, 6.184, 7.034], [1.827, 6.591, 9.746], [7.261, 7.438, 6.845], [8.1, 8.557, 9.563], [10.127, 7.528, 8.064], [0.942, 5.591, 1.626], [0.504, 6.106, 4.554], [6.072, 0.79, 2.785], [10.474, 10.155, 8.616], [3.272, 6.945, 5.317], [6.544, 3.356, 7.399], [9.057, 10.088, 6.522], [4.326, 8.239, 3.277], [5.459, 4.469, 9.921], [0.496, 4.51, 9.13], [5.907, 6.294, 4.583], [4.58, 0.916, 7.629], [8.651, 5.24, 8.23], [3.489, 5.376, 3.139], [1.78, 9.615, 2.777], [6.683, 9.116, 4.718], [0.035, 8.831, 0.606]], "O": [[1.892, 3.476, 3.476], [4.0, 7.163, 8.187], [10.207, 0.646, 2.1], [4.051, 10.169, 1.34], [3.002, 2.437, 6.036], [5.566, 9.188, 8.854], [4.345, 2.647, 2.734], [8.61, 0.048, 3.961], [8.998, 5.01, 3.036], [6.522, 10.31, 0.45], [9.426, 2.261, 7.784], [7.822, 8.539, 2.073], [8.599, 7.209, 4.594], [4.771, 8.919, 6.645], [9.464, 2.518, 3.879], [8.77, 3.989, 0.248], [4.995, 1.876, 0.268], [6.965, 1.039, 5.828], [1.512, 0.492, 0.231], [6.58, 6.642, 9.017], [3.273, 10.237, 4.957], [0.613, 3.48, 6.231], [4.687, 7.101, 0.173], [1.091, 8.683, 5.571], [2.585, 8.102, 0.983], [1.793, 1.59, 8.269], [7.004, 6.076, 1.015], [5.701, 3.073, 4.814]], "Si": [[7.802, 10.276, 5.431], [1.785, 10.06, 4.429], [0.862, 6.21, 8.437], [3.302, 8.968, 2.15], [3.288, 3.818, 2.501], [4.321, 6.626, 3.916], [0.759, 10.14, 1.42], [5.256, 4.154, 8.192], [4.251, 3.248, 10.301], [9.35, 5.799, 4.501], [6.976, 9.869, 9.491], [5.836, 2.422, 3.346], [7.065, 7.439, 5.146], [5.807, 6.048, 10.362], [9.082, 0.598, 7.915], [8.171, 6.897, 8.191], [1.562, 6.989, 5.529], [1.572, 0.118, 9.167], [9.95, 1.009, 3.65], [5.341, 0.611, 1.234], [9.833, 8.479, 9.614], [3.339, 2.051, 7.532], [3.488, 6.248, 6.896], [8.329, 3.649, 3.86], [9.423, 5.038, 9.748], [4.253, 9.848, 7.943]]}}, "structure_relaxed_by_dft": {"cubic_cell_side_angstrom": 10.503, "positions_angstrom": {"Al": [[5.993, 4.615, 5.578], [7.832, 4.566, 1.555], [1.523, 5.3, 3.229], [3.245, 7.736, 9.81], [8.294, 3.805, 7.137], [7.17, 9.798, 2.955], [10.434, 9.022, 6.957], [4.705, 9.219, 4.844], [8.131, 7.522, 0.774], [0.916, 7.177, 0.823], [1.552, 2.605, 5.056], [1.701, 4.874, 0.162], [5.674, 7.627, 7.747], [6.312, 1.526, 7.374], [0.549, 3.049, 7.863]], "N": [[2.98, 3.723, 0.789], [7.498, 0.63, 8.557], [3.804, 3.255, 8.594], [9.5, 6.627, 10.39], [4.801, 5.197, 6.905], [0.781, 0.881, 4.668], [8.302, 4.518, 5.35], [7.091, 3.385, 2.702], [2.811, 9.493, 8.791], [1.76, 6.175, 7.024], [1.821, 6.581, 9.736], [7.252, 7.421, 6.831], [8.084, 8.544, 9.563], [10.111, 7.508, 8.051], [0.916, 5.58, 1.622], [0.501, 6.094, 4.54], [6.051, 0.782, 2.789], [10.462, 10.138, 8.596], [3.263, 6.914, 5.295], [6.535, 3.353, 7.395], [9.04, 10.061, 6.518], [4.329, 8.233, 3.271], [5.438, 4.468, 9.916], [0.505, 4.492, 9.12], [5.903, 6.282, 4.567], [4.575, 0.907, 7.623], [8.653, 5.223, 8.206], [3.482, 5.368, 3.114], [1.776, 9.606, 2.771], [6.673, 9.107, 4.71], [0.048, 8.817, 0.602]], "O": [[1.879, 3.469, 3.466], [3.986, 7.155, 8.18], [10.192, 0.664, 2.097], [4.021, 10.171, 1.333], [3.003, 2.433, 6.014], [5.569, 9.169, 8.825], [4.333, 2.639, 2.734], [8.597, 0.052, 3.956], [8.963, 5.01, 3.024], [6.494, 10.281, 0.462], [9.407, 2.256, 7.761], [7.828, 8.52, 2.085], [8.593, 7.207, 4.589], [4.764, 8.891, 6.623], [9.434, 2.522, 3.887], [8.75, 3.969, 0.241], [4.993, 1.879, 0.259], [6.97, 1.049, 5.83], [1.5, 0.516, 0.226], [6.573, 6.616, 9.002], [3.272, 10.226, 4.955], [0.612, 3.485, 6.22], [4.696, 7.118, 0.17], [1.092, 8.669, 5.57], [2.587, 8.083, 0.99], [1.79, 1.585, 8.248], [6.993, 6.066, 1.024], [5.719, 3.078, 4.807]], "Si": [[7.792, 10.259, 5.428], [1.784, 10.054, 4.421], [0.861, 6.193, 8.424], [3.298, 8.959, 2.151], [3.274, 3.805, 2.489], [4.318, 6.612, 3.898], [0.759, 10.135, 1.416], [5.251, 4.156, 8.181], [4.233, 3.244, 10.281], [9.334, 5.793, 4.488], [6.967, 9.851, 9.488], [5.825, 2.412, 3.342], [7.053, 7.43, 5.133], [5.8, 6.042, 10.353], [9.066, 0.59, 7.908], [8.164, 6.874, 8.173], [1.562, 6.972, 5.516], [1.567, 0.116, 9.151], [9.933, 1.015, 3.651], [5.319, 0.618, 1.237], [9.82, 8.431, 9.607], [3.341, 2.044, 7.512], [3.48, 6.24, 6.881], [8.29, 3.644, 3.855], [9.408, 5.017, 9.728], [4.247, 9.82, 7.923]]}}, "run_times": ["melt and quench on the learned potential PET-MAD-S 1.6 (with VASP's single points, to correct its pressure), 6 runs (97 to 102 atoms): 5,010 to 7,003 s each on 4 vCPUs (AMD EPYC).", "r²SCAN+rVV10 relaxation in VASP, 6 runs (97 to 102 atoms): 246 to 461 s each on 16 vCPUs (AMD EPYC, Intel Xeon).", "r²SCAN response to a field in VASP, 4 runs (97 to 100 atoms): 373 to 1,018 s each on 16 vCPUs (AMD EPYC, Intel Xeon).", "r²SCAN+rVV10 force constants in VASP, 4 runs (97 to 100 atoms): 546 to 591 s each on 16 vCPUs (AMD EPYC).", "r²SCAN+rVV10 elastic constants in VASP, 6 runs (97 to 102 atoms): 537 to 961 s each on 16 vCPUs (AMD EPYC, Intel Xeon).", "HSE06 levels in VASP, 4 runs (97 to 100 atoms): 78 to 133 s each on 16 vCPUs (AMD EPYC, Intel Xeon).", "r²SCAN optical spectrum in VASP, 4 runs (97 to 100 atoms): 290 to 573 s each on 16 vCPUs (AMD EPYC, Intel Xeon)."]}